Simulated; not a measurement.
{"formula": "SbSeI", "space_group": "Pnma", "property": "the band gap in LAK, TASK, mTASK or HLE17, semilocal stand-ins for a hybrid", "method": {"name": "a meta-GGA made for gaps, starting from the crystal as relaxed in r²SCAN+rVV10", "program": "VASP 6.6.1", "settings": {"functional": "mTASK"}, "run_in": "mTASK", "in_general": "Each meta-GGA is self-consistent on the ground state's structure and magnetic order, without spin–orbit coupling. In our tests against measured gaps, mean errors for s–p semiconductors and wide-gap insulators were: TASK +0.1 and −0.5 eV, mTASK +0.4 and +0.5, LAK −0.2 and −2.4, HLE17 −0.3 and −1.7, and r²SCAN −0.6 and −2.5. All were low for oxides with empty d shells, and TASK averaged −0.7 in oxides and fluorides. VASP gives the levels, and our own scripts find the band edges. Any check in GPAW calls Libxc through a wrapper of our own for LAK and HLE17, and makes some of its PAW files afresh."}, "structure": {"cell": {"a": 8.835, "b": 4.141, "c": 10.497}, "sites": [["Sb", "4c", 0.1154, 0.25, 0.1293], ["Se", "4c", 0.3357, 0.25, 0.4537], ["I", "4c", 0.015, 0.25, 0.6741]], "relaxed_in": "r²SCAN+rVV10", "starting_structure": "a measured one from the Crystallography Open Database"}, "values": {"band_gap_in_mTASK_in_eV": 2.25, "excess_of_the_least_direct_gap_over_the_band_gap_in_mTASK_in_eV": 0.06}, "notes_on_the_results": {"notes": ["Band gap in mTASK, by VASP, on the structure that r²SCAN+rVV10 gave: 2.25 eV, indirect, from a point near k = (0, 0, 0.43) to the zone-boundary point k = (0.5, 0, 0.5). The least direct gap is 2.31 eV, at a point near k = (0.22, 0, 0.33). Here k is in the reciprocal axes of the conventional cell.", "Band gap in r²SCAN+rVV10 itself, by our DFT code in the ground state: 1.62 eV, indirect, from a point near k = (0, 0, 0.43) to a point near k = (0.37, 0, 0.43)."]}, "run_times": {"this_calculation": ["VASP, mTASK ground state and band-edge search (12 atoms, 36 k-points): 5.7 min on 16 vCPUs (AMD EPYC)."]}}